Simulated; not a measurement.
{"formula": "CoZnSb", "space_group": "Pnma", "property": "orbital make-up of the electronic states", "method": {"name": "r²SCAN, with Löwdin's projections of the states", "program": "our DFT code", "known_error": "In our tests on 61 crystals, our DFT code and VASP agreed within 0.05 eV on a centre and 1 point on a share nine times in ten, but another choice of orbitals often changes a share by 10 to 60% of itself, and typically moves a centre by 0.1 eV, or by 0.3 for an early metal's d and 0.7 for a metal's p."}, "notes": ["Our DFT code projects the states on free atoms' orbitals, made orthogonal by Löwdin's method, and our own script averages over energy, so counts and shares are approximate.", "A shell's centre is the mean energy of the middle 80% of its filled states, over all its element's atoms, and its marks are the means around their 10% and 90% points. Its count includes its share of the bonds, so a formally empty shell has one too.", "In our tests against measurement (in arXiv:1505.05245 and arXiv:2007.11150), r²SCAN put the d states of Zn and Cd 1.6 to 3.2 eV too high.", "Energies are from the Fermi level, and states are counted down to −12 eV, or −17 for Zn 3d, Sb 5s and Sb 5p. A shell may have gaps between its marks, so its centre is a mean and needn't be a level. Weight in a distant band can pull a mark far out, and the centre too.", "Densities of states are of both spins, and are converged to about 5%, except beside narrow peaks and in dips. Those at the Fermi level are averaged over about 0.1 eV, so beside a steep edge they take in its tail.", "The rest of the states lies in shells that aren't named, such as most elements' outer s, or in no orbital, as between the atoms. Most metals' empty p shells aren't projected on, so their neighbours' counts and shares take in part of that weight.", "These states are calculated without spin–orbit coupling, which would split Sb 5p.", "The remaining notes are on the crystal's structure and ground state.", "r²SCAN puts the magnetic metals Cr, Fe and Co too low in energy beside many of their compounds, so one that has been made can seem unstable, most of all where that element is among its competing phases.", "r²SCAN can give a metal moments that are too large, or that the real one lacks, and can choose the wrong order."], "values": {"filled_shells": {"Co 3d": {"electrons_per_atom": 8.1, "centre_eV": -1.75, "lower_mark_eV": -3.8, "upper_mark_eV": -0.5}, "Zn 3d": {"electrons_per_atom": 10.0, "centre_eV": -7.64, "lower_mark_eV": -7.8, "upper_mark_eV": -7.2}, "Sb 5s": {"electrons_per_atom": 1.7, "centre_eV": -10.16, "lower_mark_eV": -11.7, "upper_mark_eV": -5.0}, "Sb 5p": {"electrons_per_atom": 3.9, "centre_eV": -3.98, "lower_mark_eV": -7.1, "upper_mark_eV": -1.1}}, "states_at_the_fermi_level_per_eV_per_atom": 0.6, "mean_states_per_eV_per_atom_in_ranges_from_the_fermi_level": {"−1.5 to 0 eV": 1.0, "−0.3 to 0 eV": 0.71, "0 to 0.3 eV": 0.5, "0 to 1.5 eV": 0.4}, "shares_at_the_fermi_level_percent": {"Co 3d": 65, "Sb 5p": 21, "Sb 5s": 3, "Zn 3d": 1, "the rest": 11}, "states_at_the_fermi_level_per_eV_per_atom_of_its_element": {"Co 3d": 1.18, "Zn 3d": 0.014, "Sb 5s": 0.049, "Sb 5p": 0.37}}, "structure": {"cell": {"a": 8.234, "b": 4.1, "c": 5.899}, "sites": [["Co", "4c", 0.1112, 0.25, 0.0081], ["Zn", "4c", 0.3691, 0.25, 0.2394], ["Sb", "4c", 0.3708, 0.25, 0.7668]], "relaxed_in": "r²SCAN", "starting_structure": "a calculated one from the Alexandria database"}, "ground_state": {"method": "r²SCAN", "program": "our DFT code", "energy_above_hull_meV_per_atom": 110, "magnetic_order": "antiferromagnetic"}, "notes_on_the_results": {"notes": ["Within 1.5 eV of the Fermi level the density of states, per eV and atom and averaged over about 0.1 eV, is highest (1.33) at the lower end of that range. Within 1.5 eV of the Fermi level it is lowest (0.30) at +0.95 eV."]}, "run_times": {"this_property": ["Our DFT code, r²SCAN single point with density of states (12 atoms, 270 k-points, 1,408-point k-mesh for the density of states, spin-polarised): 3.1 min on 16 vCPUs (Intel Xeon)."]}}